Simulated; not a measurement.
{"material": "amorphous Si₀.₉Sc₀.₁O₁.₉₅ on 4H-SiC", "family": "amorphous insulators on GaN and silicon carbide", "design": {"channel": "4H-SiC", "host": "Si", "guest": "Sc", "share": 0.1, "nitrogen": 0}, "what": "one cell of amorphous Si₀.₉Sc₀.₁O₁.₉₅", "formula": "Sc4O76Si35", "method": "Quenched from the melt with the learned potential PET-MAD, which also gave the vibrations, and relaxed with its cell in r²SCAN (our DFT code). The gap with vibrations is from one snapshot, so its difference from the gap at rest is noisy. A gap is at Γ. It passes over one filled level for every 20 anions, and up to as many empty ones that are spread over fewer than ten atoms. The optical permittivity is from r²SCAN in VASP.", "check_against_measurements": {"summary": "Barriers for holes were compared with 18 photoemission values from three groups, mostly of simple oxides on GaN. A change of insulator within one group's values was 0.63 eV off, against 1.03 eV for predicting no change, but among the metal oxides alone it was hardly better than predicting no change. Barriers for electrons failed the same check (1.6 eV off, no better than no change), and oxynitrides, the interface's own dipole and the other properties are unchecked.", "properties": {"barrier for holes": {"bar": "missed, with an error in a change of 0.63 eV, where 0.5 was allowed and predicting no change gives 1.03", "least_change_taken_as_resolved": "0.65 eV"}}, "failed": {"barrier for electrons": "an error in a change of 1.63 eV, against a bar of 0.50 and 1.60 for predicting no change"}}, "known_limit": "Against 12 measured cases on GaN and SiC, ten of this method's conduction edges were within about 0.8 eV, as often high as low. MgO's was about 3 eV too low, and that of an oxide of Al and Ti 1.5 eV too high. So a change in the barrier for electrons between insulators was no better than predicting none.", "caveats": ["By our own rule, a cell is partly crystallised if its cations' strongest Bragg peak is over half a perfect crystal's. Glassy ones have 0.15 to 0.4 of it, and some lie between.", "The hybrid's gaps of these glasses can miss those of real films by about 2 eV either way. Silica's is 9.9 eV against a measured 8.9 (Afanas'ev and Stesmans, 2000), and MgO's barriers on GaN are 2.3 eV for holes and 0.1 for electrons, against a measured 1.2 and 2.8 (Supardan and colleagues, 2019)."], "quench_ps": 13.8, "partly_crystallised": false, "density_g_cm3": 2.183, "optical_permittivity_zz": 2.136, "gap_ev": {"r2scan": 5.804, "hse06": 7.571, "dielectric_dependent_pbe0": 9.561, "dielectric_dependent_pbe0_with_vibrations": 9.28}, "cations": {"Sc": {"anions_around": 4.5, "median_bond_angstrom": 1.963}, "Si": {"anions_around": 4.0, "median_bond_angstrom": 1.619}}, "largest_force_left_ev_angstrom": 0.034, "structure_from_learned_potential": {"lattice_angstrom": [[12.159, 0.0, 0.0], [0.0, 12.159, 0.0], [0.0, 0.0, 12.159]], "sites_fractional": [["O", 0.0411, 0.85, 0.845], ["O", 0.9848, 0.2384, 0.7264], ["O", 0.6072, 0.5717, 0.8811], ["O", 0.1027, 0.1608, 0.8878], ["Si", 0.328, 0.988, 0.0919], ["Si", 0.5916, 0.0536, 0.5656], ["Si", 0.5471, 0.4625, 0.6345], ["Si", 0.2492, 0.4948, 0.464], ["O", 0.304, 0.3412, 0.2274], ["O", 0.8069, 0.6959, 0.8427], ["O", 0.0099, 0.0902, 0.2327], ["Si", 0.5744, 0.9825, 0.1432], ["O", 0.2608, 0.7982, 0.4789], ["O", 0.7451, 0.4094, 0.9057], ["Si", 0.6269, 0.442, 0.8607], ["Si", 0.7207, 0.1547, 0.0665], ["Si", 0.3476, 0.7088, 0.5223], ["O", 0.6206, 0.5522, 0.5717], ["O", 0.808, 0.5536, 0.2178], ["Si", 0.0018, 0.3539, 0.7907], ["O", 0.5332, 0.0271, 0.4447], ["Si", 0.7697, 0.1341, 0.4394], ["O", 0.4571, 0.9429, 0.0982], ["Si", 0.539, 0.6812, 0.9079], ["O", 0.1969, 0.3031, 0.0358], ["O", 0.4396, 0.6539, 0.9928], ["Si", 0.3066, 0.2826, 0.3458], ["O", 0.6231, 0.2469, 0.0752], ["O", 0.4444, 0.5216, 0.6931], ["O", 0.4927, 0.3728, 0.5537], ["O", 0.6508, 0.8835, 0.1911], ["O", 0.8255, 0.6195, 0.6305], ["O", 0.791, 0.7738, 0.0571], ["Si", 0.8608, 0.3581, 0.4403], ["O", 0.4698, 0.754, 0.5314], ["O", 0.559, 0.9702, 0.6579], ["O", 0.9971, 0.4484, 0.2291], ["O", 0.2949, 0.995, 0.5684], ["O", 0.8324, 0.0516, 0.3575], ["Si", 0.184, 0.2662, 0.9083], ["Si", 0.5446, 0.1252, 0.3557], ["Si", 0.2858, 0.0968, 0.6522], ["O", 0.4406, 0.2208, 0.3945], ["Si", 0.029, 0.4981, 0.3502], ["O", 0.3131, 0.3804, 0.4339], ["O", 0.1984, 0.4851, 0.5839], ["O", 0.1571, 0.1124, 0.6861], ["O", 0.6241, 0.7816, 0.9274], ["Si", 0.3783, 0.6218, 0.7455], ["O", 0.8007, 0.1465, 0.1712], ["Si", 0.3199, 0.5888, 0.9822], ["Si", 0.5196, 0.2647, 0.9937], ["O", 0.7874, 0.433, 0.5215], ["O", 0.532, 0.3787, 0.9276], ["O", 0.9604, 0.6141, 0.359], ["O", 0.6843, 0.768, 0.6801], ["O", 0.3371, 0.595, 0.4544], ["O", 0.4693, 0.7124, 0.7929], ["Si", 0.7612, 0.7883, 0.9287], ["Sc", 0.1564, 0.0611, 0.2975], ["O", 0.3337, 0.2097, 0.5937], ["Si", 0.8303, 0.3321, 0.9699], ["O", 0.9866, 0.4611, 0.7205], ["Si", 0.7497, 0.5594, 0.5378], ["O", 0.8237, 0.9016, 0.8863], ["O", 0.8173, 0.3626, 0.3131], ["O", 0.7552, 0.6246, 0.4225], ["O", 0.6543, 0.0396, 0.0504], ["Si", 0.3753, 0.1271, 0.8765], ["O", 0.1342, 0.9628, 0.4254], ["O", 0.6203, 0.4093, 0.7321], ["O", 0.3082, 0.6813, 0.6518], ["Si", 0.7781, 0.8413, 0.1726], ["Si", 0.926, 0.9057, 0.798], ["O", 0.7234, 0.0654, 0.5441], ["O", 0.5415, 0.0786, 0.2336], ["Sc", 0.1347, 0.5257, 0.7224], ["O", 0.1357, 0.3656, 0.8289], ["O", 0.2146, 0.6561, 0.0179], ["O", 0.9459, 0.3478, 0.9105], ["O", 0.8397, 0.374, 0.0949], ["Si", 0.8043, 0.7252, 0.7089], ["Si", 0.1335, 0.7997, 0.7467], ["Si", 0.8348, 0.64, 0.3174], ["Sc", 0.1706, 0.8029, 0.9707], ["Si", 0.1999, 0.9085, 0.5239], ["Si", 0.0515, 0.1296, 0.7656], ["O", 0.6596, 0.1881, 0.379], ["O", 0.9635, 0.03, 0.7686], ["O", 0.1314, 0.8736, 0.636], ["O", 0.9844, 0.4089, 0.4406], ["Si", 0.3077, 0.3506, 0.0951], ["O", 0.2878, 0.0554, 0.1968], ["O", 0.5006, 0.1642, 0.9066], ["Si", 0.8647, 0.4323, 0.2093], ["O", 0.8503, 0.232, 0.4791], ["O", 0.545, 0.1766, 0.5909], ["O", 0.324, 0.057, 0.9753], ["O", 0.8146, 0.7615, 0.2715], ["O", 0.3286, 0.474, 0.0493], ["Sc", 0.5383, 0.8146, 0.6614], ["O", 0.8637, 0.9422, 0.1705], ["O", 0.8913, 0.828, 0.6946], ["O", 0.1578, 0.5152, 0.3679], ["O", 0.7952, 0.2025, 0.9656], ["Si", 0.8836, 0.0594, 0.233], ["O", 0.3053, 0.2411, 0.8615], ["O", 0.2164, 0.1942, 0.3672], ["Si", 0.4482, 0.2499, 0.5401], ["O", 0.2455, 0.8864, 0.076], ["O", 0.2397, 0.8114, 0.8259], ["O", 0.4116, 0.2736, 0.0681], ["O", 0.3614, 0.0672, 0.7589], ["O", 0.3045, 0.5687, 0.8444], ["O", 0.0924, 0.6768, 0.7293]]}, "structure_after_r2scan": {"lattice_angstrom": [[12.143, -0.192, -0.09], [-0.192, 12.399, 0.081], [-0.09, 0.081, 12.024]], "sites_fractional": [["O", 0.0406, 0.8424, 0.8413], ["O", 0.9888, 0.2298, 0.7218], ["O", 0.6098, 0.5737, 0.8781], ["O", 0.1055, 0.1567, 0.8863], ["Si", 0.3259, 0.9867, 0.0925], ["Si", 0.5975, 0.0602, 0.5754], ["Si", 0.542, 0.4629, 0.6331], ["Si", 0.2497, 0.497, 0.4596], ["O", 0.3049, 0.3425, 0.2283], ["O", 0.8075, 0.6978, 0.8465], ["O", 0.0113, 0.0909, 0.2341], ["Si", 0.5712, 0.9826, 0.1485], ["O", 0.2588, 0.7971, 0.4752], ["O", 0.7524, 0.4172, 0.897], ["Si", 0.6296, 0.4465, 0.863], ["Si", 0.7168, 0.1588, 0.0716], ["Si", 0.3445, 0.7101, 0.5205], ["O", 0.6198, 0.5466, 0.5658], ["O", 0.8079, 0.5584, 0.2101], ["Si", 0.0023, 0.3436, 0.7864], ["O", 0.5328, 0.0346, 0.4553], ["Si", 0.7728, 0.1415, 0.4414], ["O", 0.4533, 0.9421, 0.1014], ["Si", 0.5405, 0.678, 0.9043], ["O", 0.1979, 0.2981, 0.0349], ["O", 0.4435, 0.6479, 0.9912], ["Si", 0.3076, 0.2861, 0.3489], ["O", 0.6204, 0.2453, 0.0905], ["O", 0.4399, 0.5244, 0.6836], ["O", 0.4892, 0.369, 0.5562], ["O", 0.6461, 0.8836, 0.1942], ["O", 0.8217, 0.6179, 0.6344], ["O", 0.7877, 0.7813, 0.0598], ["Si", 0.8604, 0.3658, 0.4397], ["O", 0.4661, 0.7594, 0.5353], ["O", 0.5697, 0.9732, 0.6673], ["O", 0.9945, 0.4561, 0.2237], ["O", 0.2959, 0.9868, 0.575], ["O", 0.833, 0.0595, 0.3618], ["Si", 0.186, 0.263, 0.906], ["Si", 0.5445, 0.1273, 0.3602], ["Si", 0.2879, 0.0904, 0.6534], ["O", 0.4441, 0.2226, 0.3977], ["Si", 0.0296, 0.5066, 0.3445], ["O", 0.3114, 0.3851, 0.4328], ["O", 0.1959, 0.4857, 0.579], ["O", 0.1598, 0.1064, 0.6841], ["O", 0.6243, 0.7804, 0.9232], ["Si", 0.3762, 0.619, 0.7402], ["O", 0.8062, 0.1506, 0.1706], ["Si", 0.3218, 0.5843, 0.9802], ["Si", 0.522, 0.2691, 0.0023], ["O", 0.7882, 0.4321, 0.5255], ["O", 0.5423, 0.384, 0.9414], ["O", 0.9645, 0.6205, 0.3501], ["O", 0.6801, 0.7605, 0.6811], ["O", 0.3379, 0.5984, 0.4523], ["O", 0.4687, 0.7086, 0.7889], ["Si", 0.7614, 0.7899, 0.9285], ["Sc", 0.1578, 0.0624, 0.2994], ["O", 0.3371, 0.2007, 0.5916], ["Si", 0.8281, 0.3347, 0.9653], ["O", 0.9851, 0.4487, 0.7144], ["Si", 0.7502, 0.5552, 0.538], ["O", 0.8265, 0.8999, 0.883], ["O", 0.8132, 0.3729, 0.3117], ["O", 0.761, 0.6171, 0.4199], ["O", 0.6507, 0.0435, 0.0566], ["Si", 0.3778, 0.1323, 0.8794], ["O", 0.1356, 0.9608, 0.4249], ["O", 0.6105, 0.4117, 0.7356], ["O", 0.3017, 0.6781, 0.6491], ["Si", 0.7728, 0.8447, 0.1766], ["Si", 0.928, 0.9008, 0.7941], ["O", 0.7283, 0.0758, 0.5501], ["O", 0.5398, 0.0737, 0.2409], ["Sc", 0.13, 0.5225, 0.7168], ["O", 0.136, 0.3602, 0.8266], ["O", 0.2204, 0.651, 0.0175], ["O", 0.9447, 0.3366, 0.9062], ["O", 0.8373, 0.3784, 0.0907], ["Si", 0.801, 0.7224, 0.7098], ["Si", 0.13, 0.7909, 0.744], ["Si", 0.8362, 0.6412, 0.3125], ["Sc", 0.171, 0.7928, 0.9692], ["Si", 0.2002, 0.9031, 0.523], ["Si", 0.0549, 0.1243, 0.7626], ["O", 0.6614, 0.1908, 0.3798], ["O", 0.9683, 0.023, 0.7649], ["O", 0.1277, 0.8632, 0.6315], ["O", 0.9834, 0.4209, 0.4385], ["Si", 0.3085, 0.3494, 0.0947], ["O", 0.2861, 0.0482, 0.1996], ["O", 0.5029, 0.1745, 0.9102], ["Si", 0.8615, 0.4392, 0.2045], ["O", 0.8549, 0.2405, 0.4762], ["O", 0.5511, 0.1796, 0.6011], ["O", 0.3268, 0.0632, 0.9801], ["O", 0.8103, 0.7618, 0.2729], ["O", 0.3287, 0.4703, 0.046], ["Sc", 0.5403, 0.8198, 0.664], ["O", 0.8567, 0.9471, 0.1786], ["O", 0.8879, 0.8253, 0.6906], ["O", 0.1597, 0.5201, 0.3605], ["O", 0.7799, 0.2104, 0.9638], ["Si", 0.8834, 0.0634, 0.2363], ["O", 0.3071, 0.2416, 0.8596], ["O", 0.2203, 0.1941, 0.3699], ["Si", 0.4532, 0.2452, 0.5445], ["O", 0.2418, 0.8873, 0.0684], ["O", 0.2382, 0.8039, 0.8232], ["O", 0.4115, 0.2757, 0.0715], ["O", 0.3646, 0.069, 0.7632], ["O", 0.3044, 0.5646, 0.8413], ["O", 0.086, 0.6692, 0.731]]}, "run_times": ["r²SCAN and HSE06 on the channel's crystal in our DFT code (8 atoms): 8 s on 16 vCPUs (Intel Xeon).", "melt, quench and vibrations of the glass with PET-MAD, 6 runs (115 atoms): 929 to 3,135 s each on 4 vCPUs (AMD EPYC, Intel Xeon).", "r²SCAN relaxation of the glass in our DFT code, 6 runs (115 atoms): 183 to 496 s each on 16 vCPUs (AMD EPYC, Intel Xeon).", "levels of the glass in our DFT code, once with HSE06 and twice with dielectric-dependent PBE0, 6 runs (115 atoms): 244 to 432 s each on 16 vCPUs (AMD EPYC, Intel Xeon).", "melt and quench of the insulator on the channel with PET-MAD, 10 runs (289 atoms): 1,184 to 4,136 s each on 16 vCPUs (AMD EPYC, Intel Xeon).", "r²SCAN relaxation of the stack in our DFT code, 10 runs (385 atoms): 173 to 745 s each on 16 vCPUs (AMD EPYC, Intel Xeon)."]}